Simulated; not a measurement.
{"formula": "LiGaSi2O6", "space_group": "C2/c", "property": "point defect", "of": {"defect": "N on O's site", "site": ["O", "8f", 0.114, 0.4159, 0.1444]}, "method": {"name": "HSE06 supercell at one k-point, with the atoms held where r²SCAN left them after a search in PBEsol, and corrected for its size", "program": "VASP 6.6.1, with our DFT code for the band gap and the permittivities, and pydefect 0.10.1 for the correction"}, "notes": ["Each charge's spin was chosen at a k-point that splits degenerate levels, and in PBEsol unless another came close there, so a higher one may be the true one. Only the nearest neighbours are listed, so longer bonds may be left out.", "The remaining notes are on the crystal's structure and ground state.", "The gap in r²SCAN is typically 20 to 30% too narrow, by our tests."], "caution": "Some of these results are doubtful; see the notes after them.", "values": {"host_band_gap_eV": 6.51, "stable_charges": [1, 0, -1], "transition_levels": [{"charges": "+1/0", "above_valence_band_eV": 0.92, "below_conduction_band_eV": 5.6}, {"charges": "0/-1", "above_valence_band_eV": 2.54, "below_conduction_band_eV": 3.97}]}, "structure": {"cell": {"a": 9.563, "b": 8.594, "c": 5.274, "beta": 110.34}, "sites": [["Li", "4e", 0, 0.243, 0.25], ["Ga", "4e", 0, 0.5987, 0.25], ["Si", "8f", 0.2026, 0.0912, 0.7383], ["O", "8f", 0.114, 0.4159, 0.1444], ["O", "8f", 0.133, 0.2616, 0.6707], ["O", "8f", 0.1432, -0.0034, 0.4537]], "relaxed_in": "r²SCAN", "starting_structure": "a measured one from the Crystallography Open Database"}, "ground_state": {"method": "r²SCAN", "program": "our DFT code", "energy_above_hull_meV_per_atom": 13, "magnetic_order": "none"}, "notes_on_the_results": {"notes": ["The perfect crystal gains by a distortion that a defect or a carrier set off in another calculation, so it is probably unstable at 0 K, and these numbers are for the undistorted form.", "Charges from +1 to −1 were calculated, in a supercell of 80 atoms whose images lie 9.6 Å apart. There, at one mean-value k-point, away from Γ, VASP relaxed 13 defect structures with PBEsol, and then, with r²SCAN, the best at each charge that the defect held. A relaxation stops, often at its first step in the second functional, once it is predicted to gain under 4 meV more in the first or 8 meV in the second, and that gain is counted. One that runs out of steps may have up to 50 meV left. The size correction (after Kumagai and Oba) uses a static permittivity of 7.3 to 9.6 by axis. Of three sites it is on the one that is lowest at a charge of −1, by 0.45 and 0.80 eV in PBEsol. Its other charges were started only there, and on another site its levels may differ.", "VASP then ran HSE06 on three of the defect's structures and on the perfect cell, with the atoms held. Those are the states that were stable in r²SCAN or might become so, and the hybrid hasn't tested any other charge. The valence-band top is the perfect cell's highest level, moved by r²SCAN's step from its k-point to the true top, and the gap of 6.5 eV is HSE06's by our DFT code.", "As the Fermi level rises through the gap, the defect's charge goes from +1 to 0, then −1. (+1/0) lies 0.92 eV above the valence-band top and 5.60 eV below the conduction-band bottom. (0/−1) lies 2.54 eV above the valence-band top and 3.97 eV below the conduction-band bottom.", "Counting from the valence-band top, the study from r²SCAN's energies, in the same gap, has (+1/0) at 1.06 eV; (0/−1) at 2.71 eV.", "At a charge of −1, it has 1 Si at 1.66 Å, 2 Ga at 1.89 to 1.94 Å and 1 Li at 1.98 Å, where O had 1 Si at 1.65 Å, 2 Ga at 1.99 to 2.09 Å and 1 Li at 2.03 Å. At a charge of 0, with one unpaired electron and 80% of the atoms' spin on one N, it has 1 Si at 1.73 Å and 2 Ga at 1.97 to 2.02 Å, where O had 1 Si at 1.65 Å, 2 Ga at 1.99 to 2.09 Å and 1 Li at 2.03 Å (of which 1 Li is now 2.47 Å away). At a charge of +1, with two unpaired electrons and 75% of the atoms' spin on one N, it has 1 Si at 1.77 Å and 2 Ga at 2.08 to 2.29 Å, where O had 1 Si at 1.65 Å, 2 Ga at 1.99 to 2.09 Å and 1 Li at 2.03 Å (of which 1 Li is now 2.56 Å away).", "In the study in r²SCAN, the last hole at a charge of +1 is bound hardly more deeply, if at all, than one that traps itself in the perfect crystal, which gains 1.00 eV with its self-interaction avoided. So it may belong or pass to the host, and that charge may not be stable. HSE06 often makes so wide a gap too narrow, by a few tenths of an eV or, in the widest, by over 2 eV, so levels may lie further from one edge or both than is given, and one just inside the true gap may be missed.", "Another form of this crystal is 1 meV per atom lower, so this one may be unstable to a distortion that this supercell can't hold."], "on_the_method": {"known_error": "Only two deep acceptors' levels were checked, which were 0.06 and 0.13 eV deeper than measured."}}, "run_times": {"this_property": ["Our DFT code, r²SCAN single point (20 atoms, 48 k-points): 9 s on 4 vCPUs (AMD EPYC).", "Our DFT code, HSE06 single point with band energies (20 atoms, 30 k-points, bands at 1 k-point): 46 s on 16 vCPUs (AMD EPYC).", "Our DFT code, r²SCAN single point with band energies (20 atoms, 96 k-points, bands at 4 k-points): 13 s on 4 vCPUs (AMD EPYC).", "Our DFT code, r²SCAN DFPT Γ-point phonons, permittivity and Born charges with their ground state (20 atoms, 48 k-points, further k-points of its own for the field's response): 27 s on 16 vCPUs (AMD EPYC).", "pydefect, finite-size charge corrections, 14 runs: 2 to 3 s each on 4 vCPUs (AMD EPYC), summing to 29 s.", "Its runs, timed or not, include those on the perfect crystal, and the semilocal search for the defect's structures."]}}